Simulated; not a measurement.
{"formula": "Sc2In2S", "space_group": "R-3m", "property": "Bader charges", "method": {"name": "r²SCAN, with Bader's analysis of the density", "program": "our DFT code", "known_error": "In our tests on over 100 crystals, our DFT code's and VASP's mean charges of an element differed by 0.01 e in the median, and by about 0.3 e at most, in perchlorates, where our DFT code's match a calculation with all the electrons."}, "notes": ["A Bader charge is not an oxidation state: in a salt it's usually smaller, and in an alloy it also counts how the atoms share the space.", "Our own script averages the atoms' charges, and gives any maximum of the density on a bond between two like atoms of a non-metal or metalloid to those atoms.", "Electrons between the atoms, as in an electride, count as an atom's unless the density has a maximum there."], "values": {"mean_charges_e": {"Sc": 1.47, "In": -0.62, "S": -1.71}, "mean_basin_volumes_Å3": {"Sc": 12.2, "In": 32.4, "S": 23.7}}, "structure": {"cell": {"a": 3.526, "c": 31.459}, "sites": [["Sc", "6c", 0, 0, 0.2857], ["In", "6c", 0, 0, 0.4552], ["S", "3a", 0, 0, 0]], "relaxed_in": "r²SCAN", "starting_structure": "a calculated one from the Alexandria database"}, "ground_state": {"method": "r²SCAN", "program": "our DFT code", "energy_above_hull_meV_per_atom": 103, "magnetic_order": "none"}, "run_times": {"this_property": ["Our DFT code, r²SCAN single point with Bader charges (5 atoms, 784 k-points): 10 s on 4 vCPUs (AMD EPYC)."]}}